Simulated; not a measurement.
{"formula": "CuAu2ZnAl", "space_group": "P2_1/m", "property": "Mössbauer parameters", "of": {"nucleus": "197Au"}, "method": {"name": "r²SCAN", "program": "dft", "known_error": "Those of linear gold(I) were 11 to 38% too small, and those of square-planar gold(III) up to 1.9 mm/s off, most of all where the measured one is near zero."}, "notes": ["Spin–orbit coupling is left out, which can move the gradients at and beside Au. In our tests it moved some heavy elements' by next to nothing, and Bi's in Bi₂Se₃ by over half.", "The line was fitted to shifts from −1.47 to +2.45 mm/s, so one outside that range may be further off."], "caution": "Some of these results are doubtful; see the notes after them.", "values": {"sites": {"Au1": {"isomer_shift_mm_per_s": null, "quadrupole_splitting_mm_per_s": 0.54, "Vzz_1e21_V_per_m2": 5.12, "asymmetry": 0.13, "Vzz_axis": "along b"}, "Au2": {"isomer_shift_mm_per_s": null, "quadrupole_splitting_mm_per_s": 0.77, "Vzz_1e21_V_per_m2": 6.67, "asymmetry": 0.72, "Vzz_axis": "at 46° to its shortest bond (to Al)"}}}, "structure": {"cell": {"a": 6.244, "b": 3.865, "c": 6.285, "beta": 90.92}, "sites": [["Cu", "2e", 0.1566, 0.25, 0.0656], ["Au", "2e", 0.5286, 0.25, 0.8058], ["Au", "2e", 0.9772, 0.25, 0.666], ["Zn", "2e", 0.7645, 0.25, 0.1799], ["Al", "2e", 0.3268, 0.25, 0.44]], "relaxed_in": "r²SCAN", "starting_structure": "a calculated one from the Alexandria database"}, "ground_state": {"method": "r²SCAN", "program": "dft", "energy_above_hull_meV_per_atom": 31, "magnetic_order": "none"}, "notes_on_the_results": {"notes": ["The parameters are for atoms at rest. Velocities are for the γ ray of 77.3 keV. The splitting has the sign of eQVzz, for the ground level's tabulated quadrupole moment Q of +547 mb (Stone, IAEA, INDC(NDS)-0833, 2021). A site's number counts its element's sites in the structure's order.", "At Au1 the isomer shift comes out as +2.79 mm/s.", "At Au1, a coarser mesh of k-points changes the quadrupole splitting by 0.04 mm/s.", "At Au2 the isomer shift comes out as +2.12 mm/s.", "At Au2, a coarser mesh of k-points changes the quadrupole splitting by 0.04 mm/s.", "By Löwdin's projections in the DFT code, Au1's d orbitals hold 9.66 electrons, and dxy + dx²−y² − (dxz + dyz)/2 − dz² is +0.01, with z along the axis of Vzz; Au2's d orbitals hold 9.68 electrons, and dxy + dx²−y² − (dxz + dyz)/2 − dz² is +0.01, with z along the axis of Vzz. These counts move charge from anions to cations, so they compare only between sites with like neighbours, and to about 0.03 electron. A positive imbalance makes Vzz more positive, but uneven p orbitals, which aren't counted, often outweigh it.", "The isomer shift is against a source in Pt, from the density at the nucleus by a straight line that is fitted to the measured shifts of 12 sites. It misses those by nearly a fifth of their range, so the shift isn't given as a value."]}, "run_times": {"this_property": ["r²SCAN single point with electric field gradients (10 atoms, 2,600 k-points): 2.0 min on 16 vCPUs (Intel Xeon).", "r²SCAN single point with electric field gradients on a coarser k-mesh as a check (10 atoms, 1,200 k-points): 2.1 min on 4 vCPUs (Intel Xeon).", "r²SCAN single point (10 atoms, 560 k-points): 24 s on 16 vCPUs (AMD EPYC).", "Together these used 46 vCPU-minutes."]}}